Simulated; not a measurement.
{"formula": "Eu2O2(SO4)", "space_group": "C2/c", "property": "sound speeds, the Debye temperature, and rough estimates of the thermal conductivity", "method": {"name": "Christoffel's equation for sound, starting from the crystal as relaxed in BLYP", "program": "dft", "run_in": "BLYP", "by_quantity": ["Debye temperature, longitudinal speed of sound, transverse speed of sound: BLYP, from the elastic constants"], "in_general": "The elastic constants, from strained cells in the ground state's own method, give the speeds and the Debye temperature. Cahill's model gives the conductivity of a glass, and Slack's formula a rough one for the crystal, with no scattering calculated and the anharmonicity guessed from Poisson's ratio. In our test on 51 measured crystals, with r²SCAN's elastic constants, Slack's was typically off by a factor of 2.6, either way. The ground state's own program gives the stresses. Our own scripts fit the elastic constants to them, and apply the published formulas.", "caveats": ["The ground state's runs didn't search the filling of the open d or f shell, so a state of lower energy, perhaps with a gap, may have been missed."]}, "caution": "Some of these results are doubtful; see the notes after them.", "structure": {"cell": {"a": 14.032, "b": 4.294, "c": 8.36, "beta": 107.78}, "sites": [["Eu", "8f", 0.1694, 0.0082, 0.0838], ["S", "4e", 0, 0.442, 0.25], ["O", "8f", 0.0004, 0.2353, 0.3961], ["O", "8f", 0.0924, 0.3631, 0.7967], ["O", "8f", 0.2462, 0.4819, 0.6233]], "relaxed_in": "BLYP", "starting_structure": "a measured one from the Crystallography Open Database"}, "values": {"longitudinal_sound_speed_of_a_polycrystal_in_km/s": 4.8, "shear_sound_speed_of_a_polycrystal_in_km/s": 2.39, "Debye_mean_of_the_sound_speeds_in_km/s": 2.68, "highest_sound_speed_in_any_direction_in_km/s": 5.03, "lowest_sound_speed_in_any_direction_in_km/s": 2.08, "acoustic_impedance_of_a_polycrystal_in_MRayl": 28.7, "Debye_temperature_from_the_elastic_constants_in_K": 336, "least_lattice_thermal_conductivity_at_300_K_by_Cahill's_model_in_W/(m_K)": 0.86, "lattice_thermal_conductivity_at_300_K_by_Slack's_formula_in_W/(m_K)": null}, "notes_on_the_results": {"notes": ["Sound, from the elastic constants by the DFT code's BLYP: in a polycrystal 4.80 km/s lengthwise and 2.39 in shear, from a bulk modulus of 92.3 GPa, a shear modulus of 34.3 GPa and a density of 5.98 g/cm³. Its acoustic impedance is 28.7 MRayl.", "The three waves' speeds in km/s are 4.64, 2.31 and 2.13 along a; 4.96, 2.86 and 2.12 along b; 4.86, 2.84 and 2.50 along c. Over all directions they range from 2.08 to 5.03.", "Debye temperature: 336 K, from a mean speed of 2.68 km/s, which is over the single crystal's directions and weights the slowest waves most.", "Cahill's model gives 0.86 W/(m K) at 300 K for the conductivity that its lattice would have as a glass, which is roughly the least that it could have.", "In BLYP it is a metal, whose electrons carry and scatter heat, so Slack's estimate is left out.", "A strain moves atoms by up to 0.08 Å, so a constant may depend on the strain's size."]}, "run_times": {"this_calculation": ["BLYP relaxation in a fixed cell for the elastic constants, 9 runs (18 atoms, 1,008 k-points, spin-polarised): from 6.6 min (6 steps) to 46 min (7 steps) on 16 vCPUs, summing to 2.9 h.", "BLYP relaxation in a fixed cell for the elastic constants, with its SCF unconverged (18 atoms, 1,008 k-points, spin-polarised, 3 steps): 22 min on 16 vCPUs (AMD EPYC).", "BLYP single point for the elastic constants (18 atoms, 1,008 k-points, spin-polarised): 2.3 min on 16 vCPUs (Intel Xeon).", "Together these used 53 vCPU-hours."]}}